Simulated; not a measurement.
{"formula": "KNaMg2Si4O10F2", "space_group": "C2/m", "property": "elastic stiffness", "method": {"name": "r²SCAN, from the stresses under strains of about 1% with the atoms relaxed, at 0 K", "program": "dft", "known_error": "In our tests of r²SCAN on semiconductors and insulators without moments, the bulk modulus was typically 6% from the measured one (167 crystals), and the shear modulus 4%, mostly too high (57)."}, "notes": ["The constants are the independent ones, in Voigt's notation, with x along a and y in the plane of a and b.", "The first three moduli are a polycrystal's, as Hill's means of Reuss's and Voigt's bounds, and they give the sound speeds and the Debye temperature. The hydrostatic bulk modulus is a single crystal's, in the limit of zero pressure. The minimum conductivity is Cahill's estimate of what vibrations alone would carry in the same solid fully disordered, at high temperature, and isn't the crystal's.", "An elastically stable crystal can still have unstable vibrations.", "The remaining notes are on the crystal's structure and ground state.", "The gap in r²SCAN is typically 20 to 30% too narrow, by our tests."], "caution": "Some of these results are doubtful; see the notes after them.", "values": {"bulk_modulus_GPa": 74.3, "shear_modulus_GPa": 28.6, "young_modulus_GPa": 75.9, "poisson_ratio": 0.33, "elastically_stable": true, "elastic_constants_GPa": {"C11": 251, "C12": 92.7, "C13": 15.9, "C22": 257, "C23": 19.5, "C33": 68.8, "C44": 7.8, "C55": 3.1, "C66": 76.1, "C15": 1.1, "C25": -0.8, "C35": 0.2, "C46": -0.8}, "density_g_per_cm3": 2.9, "hydrostatic_bulk_modulus_GPa": 56.1, "bulk_modulus_bounds_GPa": [56.1, 92.5], "shear_modulus_bounds_GPa": [9.8, 47.3], "universal_anisotropy_index": 20, "bulk_over_shear_modulus": 2.6, "young_moduli_along_x_y_z_GPa": [215, 219, 66.9], "linear_compressibilities_along_x_y_z_per_TPa": [2.4, 2.0, 13.4], "longitudinal_sound_speed_km_per_s": 6.23, "transverse_sound_speed_km_per_s": 3.14, "mean_sound_speed_km_per_s": 3.52, "debye_temperature_K": 457, "minimum_lattice_thermal_conductivity_W_per_m_K": 1.3}, "structure": {"cell": {"a": 5.291, "b": 9.079, "c": 10.238, "beta": 101.25}, "sites": [["K", "2a", 0, 0, 0], ["Na", "2d", 0, 0.5, 0.5], ["Mg", "4h", 0, 0.1659, 0.5], ["Si", "8j", 0.0816, 0.33, 0.2259], ["O", "4i", 0.447, 0, 0.8307], ["O", "8j", 0.1407, 0.3187, 0.3833], ["O", "8j", 0.1909, 0.2473, 0.8403], ["F", "4i", 0.0945, 0, 0.3913]], "relaxed_in": "r²SCAN", "starting_structure": "a calculated one from the Materials Project"}, "ground_state": {"method": "r²SCAN", "program": "dft", "energy_above_hull_meV_per_atom": 0, "magnetic_order": "none"}, "notes_on_the_results": {"notes": ["The crystal is so anisotropic that its polycrystal's moduli are only a rough guide."]}, "run_times": {"this_property": ["r²SCAN relaxation in a fixed cell for the elastic constants, 9 runs (20 atoms, 108 k-points): from 8 s (2 steps) to 26 s (5 steps) on 16 vCPUs (AMD EPYC), summing to 2.9 min."]}}